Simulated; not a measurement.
{"formula": "YScO2(O2)", "space_group": "Cm", "property": "large polarons", "method": {"name": "r²SCAN, by Fröhlich's model and Feynman's solution of it, from the band masses, the Born charges and the vibrations at Γ", "program": "dft", "known_error": "In our tests on six simple semiconductors and halides, the electrons' coupling lay within 20% of the value that follows from measurements in five (listed by Devreese, arXiv:cond-mat/0004497) and was half of it in CuCl (whose measured phonon we took from memory), and holes, edges of d or f bands and compounds of Pb, Bi or Po weren't tested."}, "notes": ["Masses are in electron masses, at the polar phonons' energy from each band edge, and α is the Fröhlich coupling. The model leaves out short-range forces, which can trap a carrier whatever its α.", "Here k is in the reciprocal vectors of the cell that is given.", "The remaining notes are on the crystal's structure and ground state.", "The gap in r²SCAN is typically 20 to 30% too narrow, by our tests."], "structure": {"cell": {"a": 6.687, "b": 3.558, "c": 5.945, "beta": 96.06}, "sites": [["Y", "2a", 0, 0, 0], ["Sc", "2a", 0.3608, 0, 0.4551], ["O", "2a", 0.038, 0, 0.3874], ["O", "2a", 0.3278, 0, 0.0969], ["O", "2a", 0.5855, 0, 0.7637], ["O", "2a", 0.7762, 0, 0.6639]], "relaxed_in": "r²SCAN", "starting_structure": "a calculated one from the Alexandria database"}, "values": {"electron_frohlich_coupling": 3.49, "electron_polaron_binding_meV": 262, "electron_polaron_mass_m_e": 6.1, "hole_frohlich_coupling": 3.36, "hole_polaron_binding_meV": 252, "hole_polaron_mass_m_e": 5.2, "mean_longitudinal_polar_phonon_meV": 71}, "ground_state": {"method": "r²SCAN", "program": "dft", "energy_above_hull_meV_per_atom": 76, "magnetic_order": "none"}, "notes_on_the_results": {"notes": ["ε∞ is 4.19 and ε₀ is 12.9, and 1/ε∞ − 1/ε₀, as a mean over directions, is 0.161. The longitudinal polar modes that screen most lie between 55 and 78 meV.", "Electrons, at a point near k = (1.02, 0.22, −0.29): the conductivity mass is 2.2, and α uses ⟨√m⟩² = 2.4. Summed over the polar modes, α is 3.49, and with a mean phonon of 72 meV the length √(ħ/2mω) is 4.7 Å. The polaron is bound by 262 meV, and its mass is 6.1. With the band's anisotropy, the coupling adds to the polaron's mass, to first order, as α = 4.49 would in a round band. By direction and band, the masses run from about 0.98 to 11 or more, so one mass stands for them only roughly. So heavy a carrier, with so short a length, may really be a small polaron, which this model doesn't describe. Another valley at the zone-boundary point k = (0, 0, 0.5), 0.07 eV further from the gap, is left out.", "Holes, at a point near k = (0.92, 0, 0.21): the conductivity mass is 2.2, and α uses ⟨√m⟩² = 2.3. Summed over the polar modes, α is 3.36, and with a mean phonon of 71 meV the length √(ħ/2mω) is 4.9 Å. The polaron is bound by 252 meV, and its mass is 5.2. With the band's anisotropy, the coupling adds to the polaron's mass, to first order, as α = 3.98 would in a round band. By direction and band, the masses run from about 1.0 to 8.2 or more, so one mass stands for them only roughly. So heavy a carrier, with so short a length, may really be a small polaron, which this model doesn't describe. The band is no ellipsoid, and by a rough estimate its warping could change the polaron's mass by a tenth to a fifth. Another valley at the zone-boundary point k = (0.5, 0.5, −0.5), 0.14 eV further from the gap, is left out.", "Each band within 0.12 eV of an edge is calculated out to 0.4 Å⁻¹ from it, and interpolated smoothly between the calculated directions. The conductivity mass is from the carriers' mean squared speed in those bands, by Boltzmann's weights. Their kT is set to two fifths of the phonons' energy, so that a parabolic band's current would be carried at that energy.", "For the coupling and the range of masses, a band is taken as a parabola in each direction, which understates α and the polaron's mass where it flattens further out. Where it doesn't reach the phonons' energy, the parabola is fitted where it comes nearest to that, and is rough. In the coupling, a split-off band counts by its Boltzmann factor at 300 K, or is left out if it's over 0.04 eV away and flat in some direction. A polaron's mass is the conductivity mass times the factor that Feynman's whole solution gives for the ellipsoid that best fits its band."]}, "run_times": {"this_property": ["r²SCAN DFPT Γ-point phonons, permittivity and Born charges with their ground state (6 atoms, 128 k-points, further k-points of its own for the field's response): 10 s on 16 vCPUs (AMD EPYC).", "r²SCAN single point with band energies, 14 runs (6 atoms, 128 k-points): from 6 s (bands at 7 k-points) to 38 s (bands at 590 k-points) on 4 vCPUs, summing to 2.7 min.", "Together these used 13 vCPU-minutes."]}}